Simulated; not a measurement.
{"material": "amorphous Al₄₅Si₄₃P₁₂ oxide", "nominal_atomic_percent": {"Al": 15.87, "O": 64.73, "P": 4.23, "Si": 15.17}, "how_its_cells_were_made": "The learned potential PET-MAD-S 1.6 cooled 6 melts of about 99 atoms (starting temperature 3900 to 4200 K) at 85 to 93 K/ps, with its pressure corrected to DFT's, to 45% of their starting temperature, and then to 300 K in a few ps. VASP, in r²SCAN+rVV10 without spin, then relaxed each glass's atoms and volume at 0 K. Springs kept the hot anions from pairing. So fast a quench leaves more disorder than a real glass has, and the composition may really crystallise or unmix.", "cell": "Number 5 of 6. One cell's values scatter about the glass's.", "atoms_in_the_cell": {"Al": 16, "O": 64, "P": 4, "Si": 15}, "structure": {"method": "A learned potential's quench, last relaxed in r²SCAN+rVV10 by our DFT code.", "cubic_cell_side_angstrom": 11.062, "positions_angstrom": {"Al": [[10.04, 0.66, 1.8], [2.94, 1.2, 7.93], [4.61, 5.47, 4.6], [8.08, 8.27, 4.4], [7.05, 8.06, 9.23], [7.04, 5.87, 2.6], [4.24, 6.44, 0.55], [2.99, 2.87, 0.76], [1.45, 8.34, 0.44], [0.45, 2.83, 6.75], [0.13, 10.33, 10.31], [7.46, 2.66, 9.84], [0.48, 4.96, 4.79], [10.92, 8.14, 5.53], [2.97, 6.71, 9.15], [10.02, 7.27, 9.88]], "O": [[3.67, 8.38, 3.5], [6.49, 8.74, 3.52], [2.97, 3.67, 10.24], [9.29, 7.28, 5.92], [10.0, 5.75, 10.65], [7.24, 2.82, 0.62], [6.11, 3.95, 9.97], [5.76, 4.28, 5.02], [0.08, 10.74, 8.65], [5.55, 8.58, 9.94], [9.73, 3.63, 1.03], [9.36, 9.21, 1.57], [1.12, 5.59, 3.27], [7.85, 5.03, 6.43], [1.81, 2.68, 8.05], [1.79, 5.41, 8.57], [7.77, 6.5, 4.18], [8.84, 1.71, 2.45], [1.98, 3.68, 1.93], [10.67, 6.95, 8.31], [3.31, 7.81, 7.92], [5.78, 5.4, 0.99], [4.26, 6.68, 5.75], [0.77, 8.31, 2.01], [5.49, 4.66, 7.59], [10.93, 9.73, 6.41], [6.88, 2.58, 6.76], [0.02, 8.52, 10.46], [4.94, 8.0, 1.33], [0.7, 6.34, 6.07], [5.71, 8.55, 6.9], [1.45, 8.45, 4.69], [2.56, 10.63, 3.84], [2.71, 7.34, 10.77], [7.73, 9.47, 5.64], [9.83, 4.94, 4.66], [4.48, 1.71, 7.37], [1.89, 0.14, 6.99], [8.91, 3.48, 9.6], [2.5, 1.26, 0.79], [4.38, 10.43, 0.49], [6.94, 6.37, 8.97], [7.62, 4.23, 2.62], [10.81, 4.29, 7.53], [3.54, 9.29, 5.76], [7.66, 9.27, 8.12], [6.94, 9.6, 0.81], [1.09, 3.48, 5.33], [7.75, 7.11, 1.6], [10.3, 0.41, 0.15], [4.68, 2.99, 1.14], [3.31, 4.63, 3.84], [10.88, 10.72, 2.89], [9.88, 8.52, 3.96], [6.3, 11.01, 6.88], [1.81, 10.02, 11.01], [5.39, 6.4, 3.27], [10.75, 1.22, 6.75], [6.67, 1.38, 9.04], [4.46, 5.92, 9.79], [3.08, 5.89, 1.71], [3.24, 0.47, 9.44], [0.41, 3.63, 10.14], [8.47, 8.11, 10.35]], "P": [[6.87, 9.6, 6.86], [2.7, 9.31, 4.42], [2.37, 4.94, 2.69], [0.37, 10.96, 7.16]], "Si": [[10.0, 4.16, 10.57], [8.74, 5.84, 5.35], [6.51, 4.11, 6.4], [5.87, 3.83, 0.59], [0.35, 5.77, 7.57], [8.13, 8.46, 0.89], [5.78, 5.29, 9.02], [10.63, 9.17, 2.64], [8.43, 3.11, 1.83], [1.73, 3.8, 9.27], [5.44, 9.27, 0.31], [5.17, 8.01, 3.04], [4.14, 8.03, 6.58], [3.02, 0.07, 10.96], [6.03, 1.43, 7.55]]}}, "density": {"method": "The volume that VASP's r²SCAN+rVV10 gave after the learned potential's quench.", "known_error": "It was 4% from the measured density (root mean square) in 45 oxide glasses and dense films.", "g_per_cm3": 2.45}, "thermal_conductivity": {"method": "Calculated by the harmonic theory of Allen and Feldman, in r²SCAN+rVV10 without spin, by our plane-wave PAW DFT code. That relaxed the cell's atoms again at its volume, to 0.003 eV/Å, and found its force constants by perturbation theory, at 500 eV and Γ. They were interpolated to 4×4×4 wavevectors, with the long-ranged forces of the Born charges. A mode's diffusivity sums its couplings to the others by the heat flux, and we gave that sum's delta function a Gaussian's standard deviation of 1.5 meV, which is four spacings of the lower half of the modes. The modes have Bose–Einstein statistics, and the structure is frozen at every temperature. Anharmonicity, the long free paths of sound waves, any electrons' heat and a film's interfaces are left out.", "known_error": "It usually reads low, and it failed its check on films. For about 55 bulk oxide glasses at room temperature, it gave a median 0.8 of the measured value, and 0.65 to 1.1 for eight in ten. About a quarter of those were measured as diffusivities, which we multiplied by our own heat capacities. For 19 oxide and nitride films the median was 0.8 too, but that range was 0.5 to 1.6, and it predicted the changes between one laboratory's films no better than assuming none. In–Zn and In–Ga–Zn oxides read 0.45 to 0.75, and no oxide of Hf or Zr could be checked. Other temperatures are nearly unchecked, and the cold values can be much lower still, as Si₃N₄'s was at 100 K.", "at_300_k_w_per_m_k": 0.877, "along_x_y_and_z_at_300_k_w_per_m_k": [0.951, 0.834, 0.846], "by_temperature_w_per_m_k": {"100 K": 0.418, "150 K": 0.596, "200 K": 0.721, "250 K": 0.81, "300 K": 0.877, "400 K": 0.966, "500 K": 1.02, "600 K": 1.06}}, "dielectric_response": {"method": "Perturbation theory in r²SCAN+rVV10 by our DFT code, on a shifted 2×2×2 mesh, with the ions' part from the harmonic modes at Γ. One soft mode can dominate that part in a cell.", "known_error": "These weren't themselves checked against measurements. In 356 oxide cells both constants were a median 2% above those of a method in VASP, whose static constant erred by about 25% against measured oxides. That one was 1.6 to 1.8 times too high for five of nine films with much La or Zr, and only 0.4 to 0.6 of the four highest measured constants, those of Nb₂O₅, SrTa₂O₆, LaLuO₃ and a bismuth borate.", "electronic_dielectric_constant": 2.31, "static_dielectric_constant": 5.34, "mean_born_charges_e": {"Al": 2.71, "O": -1.62, "P": 3.52, "Si": 3.1}}, "run_times": ["r²SCAN+rVV10 relaxation, perturbation theory with a field and Allen–Feldman sums in our DFT code (99 atoms): 385 s on 16 vCPUs (AMD EPYC)."]}